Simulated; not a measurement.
{"material": "Zn0.67Mg0.33O with Y on 12.5% of the cation sites and compensating vacancies on 6.25% of the cation sites, stress-free", "series": ["Zn0.67Mg0.33O with 6 X on cation sites and 3 cation vacancies, in a cell of 48 formula units, stress-free: the element X changes", "Zn0.67Mg0.33O with 2n Y on cation sites and n cation vacancies, in a cell of 48 formula units, stress-free: the number n changes"], "method": "Plane-wave PAW DFT in our DFT code, with static nuclei, in a neutral periodic cell of 48 formula units, Zn23Mg16Y6O48. Structures were searched with the learned potential PET-MAD, which also proposed the steps, and relaxed on r²SCAN+rVV10's forces at the k-point (¼, ¼, ¼). Values in r²SCAN, PBEsol and LDA are each relaxed again in that functional, on its own lattice, and HSE06's are single points on the r²SCAN+rVV10 structures. Energies, gaps and charges are taken on four k-points that include Γ, after a search for lower electronic states, which also tries spin in the main method, and in the others if the gap is narrow. A gap is between the last filled and the first empty level there, a defect's included. The smooth cutoff is centred at 570 eV, or 510 eV in HSE06. The cell's size and c/a are free, and it keeps its hexagonal shape. The cations are in one fixed quasi-random arrangement. Coordinations are Hoppe's effective ones, with their weighted bond lengths. The dopants' and vacancies' sites aren't searched again in the reversed state, so it can differ in energy.", "known_errors": ["The checks against measurements give mean differences, for r²SCAN+rVV10 unless another method is named. Our marks were set beforehand. A value's is in brackets, and changes between compositions or stresses have to be within 50% of their size, with 80% going the right way.", "The polarisation, against the remanent one of AlScN, AlBN, AlYN, AlGdN, GaScN and ZnMgO films: 7% off on 15 values (mark 10%); the changes are 37% off; 6 of 6 go the right way. This met our marks.", "The steepest slope of a uniform reversal's energy against its polarisation, in stress-free cells, against alloy films' coercive fields: 4.0 times as large on 9 values (mark 50%). This missed our marks. In clamped AlScN it's 6 times. Films switch by nuclei and moving walls.", "That slope's relative changes, against those of coercive fields: the changes are 39% off; 12 of 14 go the right way. This met our marks.", "Barriers have no measured values. Other dopants weren't checked, nor the effects of vacancies.", "VASP's r²SCAN+rVV10 differs by 1% on 6 barriers (of 228 meV per formula unit on average).", "In undoped crystals, on 24 barriers (of 409 meV per formula unit on average), the differences from the RPA are 3% for r²SCAN+rVV10, 4% for r²SCAN, 8% for PBEsol, 4% for LDA and 2% for HSE06.", "The free path is searched twice, the second time harder, and the lower sound one is kept. ", "Our DFT code warns that the Berry phases' mesh is coarse, but 2×2×4 k-points changed 7 polarisations by 0.2% at most.", "Another quasi-random arrangement of the dopants changed 12 uniform barriers by 4% on average, and 19 meV per formula unit at most."], "starting_state": {"r²SCAN+rVV10": {"a_A": 3.336, "c_A": 4.99, "c_over_a": 1.496, "mean_u": 0.4163, "least_and_most_buckling_of_a_column_A": [0.04, 0.54], "volume_per_cation_site_A3": 24.04, "by_element": {"Zn": {"coordination": 4.0, "bond_A": 1.97, "bader_charge_e": 1.27}, "Mg": {"coordination": 4.3, "bond_A": 1.994, "bader_charge_e": 1.74}, "Y": {"coordination": 4.4, "bond_A": 2.194, "bader_charge_e": 2.18}, "O": {"coordination": 3.8, "bond_A": 2.001, "bader_charge_e": -1.46}}}, "gap_eV": {"r²SCAN+rVV10": 2.3, "HSE06": 3.44}}, "uniform_reversal": {"by the layered hexagonal structure": {"motion": "Each buckled layer flattens, and buckles the other way.", "no_band_to_a_reversed_state": "In r²SCAN+rVV10 the reversed state had 2 of its 24 columns turn back. It ended with a mean buckling of 0.41 Å the reversed way, 2 columns flat, and its atoms 0.29 Å rms sideways from their sites."}}, "run_times": ["one route's r²SCAN+rVV10 relaxations and elastic bands in our DFT code, with starts and steps from PET-MAD (93 atoms): 431 s on 8 vCPUs (AMD EPYC 9755).", "r²SCAN+rVV10 single points in our DFT code, with a search for lower electronic states and Bader charges (93 atoms): 548 s on 8 vCPUs (AMD EPYC 9755).", "the phases, bands and saddle relaxed again in r²SCAN, in our DFT code, with steps from PET-MAD (93 atoms): 181 s on 8 vCPUs (AMD EPYC 9755).", "r²SCAN single points in our DFT code, with a search for lower electronic states (93 atoms): 232 s on 8 vCPUs (AMD EPYC 9755).", "the phases, bands and saddle relaxed again in PBEsol, in our DFT code, with steps from PET-MAD (93 atoms): 135 s on 8 vCPUs (AMD EPYC 9755).", "PBEsol single points in our DFT code, with a search for lower electronic states (93 atoms): 65 s on 8 vCPUs (AMD EPYC 9755).", "the phases, bands and saddle relaxed again in LDA, in our DFT code, with steps from PET-MAD (93 atoms): 131 s on 8 vCPUs (AMD EPYC 9755).", "LDA single points in our DFT code, with a search for lower electronic states (93 atoms): 70 s on 8 vCPUs (AMD EPYC 9755).", "HSE06 single points in our DFT code, with a search for lower electronic states (93 atoms): 29 s on one H100."]}